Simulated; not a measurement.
{"formula": "Hf3NiIr2ZnAl2", "space_group": "Amm2", "property": "electric field gradients and quadrupole couplings", "method": {"name": "r²SCAN", "program": "our DFT code", "known_error": "These runs use's own PAW data, which differ from the ground state's."}, "notes": ["The gradients are for atoms at rest. Vzz is the tensor's principal value of largest size. A coupling is the size of eQVzz/h, for the isotope's tabulated quadrupole moment Q (Stone, IAEA, INDC(NDS)-0833, 2021). A site's number counts its element's sites in the structure's order.", "Spin–orbit coupling is left out, which can move the gradients at and beside Hf and Ir. In our tests it moved some heavy elements' by next to nothing, and Bi's in Bi₂Se₃ by over half."], "caution": "Some of these results are doubtful; see the notes after them.", "values": {"sites": {"Hf1": {"Vzz_1e21_V_per_m2": 17.6, "asymmetry": 0.04, "isotope": "177Hf", "quadrupole_coupling_size_MHz": 1436, "highest_NQR_line_MHz": 308}, "Hf2": {"Vzz_1e21_V_per_m2": 16.4, "asymmetry": 0.03, "isotope": "177Hf", "quadrupole_coupling_size_MHz": 1339, "highest_NQR_line_MHz": 287}, "Ni": {"Vzz_1e21_V_per_m2": 3.3, "asymmetry": 0.33, "isotope": "61Ni", "quadrupole_coupling_size_MHz": 12.9, "highest_NQR_line_MHz": 6.58}, "Ir": {"Vzz_1e21_V_per_m2": 38.7, "asymmetry": 0.1, "Vzz_axis": "along a", "isotope": "191Ir", "quadrupole_coupling_size_MHz": 763, "highest_NQR_line_MHz": 382}, "Zn": {"Vzz_1e21_V_per_m2": 2.37, "asymmetry": 0.08, "isotope": "67Zn", "quadrupole_coupling_size_MHz": 6.99, "highest_NQR_line_MHz": 2.09}, "Al": {"Vzz_1e21_V_per_m2": 0.89, "asymmetry": 0.47, "isotope": "27Al", "quadrupole_coupling_size_MHz": 3.16, "highest_NQR_line_MHz": 0.911}}}, "structure": {"cell": {"a": 3.317, "b": 12.338, "c": 7.186}, "sites": [["Hf", "2a", 0, 0, 0], ["Hf", "4d", 0, 0.196, 0.391], ["Ni", "2a", 0, 0, 0.5972], ["Ir", "4e", 0.5, 0.1701, 0.0889], ["Zn", "2b", 0.5, 0, 0.3379], ["Al", "4e", 0.5, 0.1242, 0.7202]], "relaxed_in": "r²SCAN", "starting_structure": "a calculated one from the Open Quantum Materials Database"}, "ground_state": {"method": "r²SCAN", "program": "our DFT code", "energy_above_hull_meV_per_atom": 16, "magnetic_order": "none"}, "notes_on_the_results": {"notes": ["By Löwdin's projections in our DFT code, Ir's d orbitals hold 8.02 electrons, and dxy + dx²−y² − (dxz + dyz)/2 − dz² is +0.05, with z along the axis of Vzz. These counts move charge from anions to cations, so they compare only between sites with like neighbours, and to about 0.03 electron. A positive imbalance makes Vzz more positive, but uneven p orbitals, which aren't counted, often outweigh it.", "The gradient at Ir is less sure than the known error says.", "The gradient at Ni is less sure than the known error says. In our repeats of gradients over 0.3 × 10²¹ V/m² that passed our other checks, our DFT code's and VASP's sizes differed by over a quarter at 17 of 48 sites of Ni, against 4% of the sites of most other elements.", "At Hf1, Hf2, Ni, Zn and Al, a coarser mesh of k-points may change the gradient by up to a quarter, or by 0.04 × 10²¹ V/m² where it is small."]}, "run_times": {"this_property": ["Our DFT code, r²SCAN single point with electric field gradients (9 atoms, 2,688 k-points): 92 s on 4 vCPUs (AMD EPYC).", "Our DFT code, r²SCAN single point with electric field gradients on a coarser k-mesh as a check (9 atoms, 1,260 k-points): 2.8 min on 4 vCPUs (Intel Xeon).", "Our DFT code, r²SCAN single point (9 atoms, 600 k-points): 57 s on 4 vCPUs (AMD EPYC).", "Together these used 21 vCPU-minutes."]}}